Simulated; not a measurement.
{"material": "amorphous Si₀.₉Mg₀.₁O₁.₁₆N₀.₅ on GaN", "family": "amorphous insulators on GaN and silicon carbide", "design": {"channel": "GaN", "host": "Si", "guest": "Mg", "share": 0.1, "nitrogen": 0.3}, "what": "one cell of amorphous Si₀.₉Mg₀.₁O₁.₁₆N₀.₅", "formula": "Mg5N24O55Si43", "method": "Quenched from the melt with the learned potential PET-MAD, which also gave the vibrations, and relaxed with its cell in r²SCAN (our DFT code). The gap with vibrations is from one snapshot, so its difference from the gap at rest is noisy. A gap is at Γ. It passes over one filled level for every 20 anions, and up to as many empty ones that are spread over fewer than ten atoms. The optical permittivity is from r²SCAN in VASP.", "check_against_measurements": {"summary": "Barriers for holes were compared with 18 photoemission values from three groups, mostly of simple oxides on GaN. A change of insulator within one group's values was 0.63 eV off, against 1.03 eV for predicting no change, but among the metal oxides alone it was hardly better than predicting no change. Barriers for electrons failed the same check (1.6 eV off, no better than no change), and oxynitrides, the interface's own dipole and the other properties are unchecked.", "properties": {"barrier for holes": {"bar": "missed, with an error in a change of 0.63 eV, where 0.5 was allowed and predicting no change gives 1.03", "least_change_taken_as_resolved": "0.65 eV"}}, "failed": {"barrier for electrons": "an error in a change of 1.63 eV, against a bar of 0.50 and 1.60 for predicting no change"}}, "known_limit": "Against 12 measured cases on GaN and SiC, ten of this method's conduction edges were within about 0.8 eV, as often high as low. MgO's was about 3 eV too low, and that of an oxide of Al and Ti 1.5 eV too high. So a change in the barrier for electrons between insulators was no better than predicting none.", "caveats": ["By our own rule, a cell is partly crystallised if its cations' strongest Bragg peak is over half a perfect crystal's. Glassy ones have 0.15 to 0.4 of it, and some lie between.", "The hybrid's gaps of these glasses can miss those of real films by about 2 eV either way. Silica's is 9.9 eV against a measured 8.9 (Afanas'ev and Stesmans, 2000), and MgO's barriers on GaN are 2.3 eV for holes and 0.1 for electrons, against a measured 1.2 and 2.8 (Supardan and colleagues, 2019)."], "quench_ps": 13.8, "partly_crystallised": false, "density_g_cm3": 2.562, "optical_permittivity_zz": 2.667, "gap_ev": {"r2scan": 3.982, "hse06": 4.916, "dielectric_dependent_pbe0": 6.793, "dielectric_dependent_pbe0_with_vibrations": 6.748}, "cations": {"Mg": {"anions_around": 4.4, "median_bond_angstrom": 2.181}, "Si": {"anions_around": 3.977, "median_bond_angstrom": 1.65}}, "largest_force_left_ev_angstrom": 0.026, "structure_from_learned_potential": {"lattice_angstrom": [[11.833, 0.0, 0.0], [0.0, 11.833, 0.0], [0.0, 0.0, 11.833]], "sites_fractional": [["O", 0.336, 0.0313, 0.1567], ["O", 0.9444, 0.4915, 0.1783], ["Mg", 0.0168, 0.0769, 0.6094], ["O", 0.6088, 0.3459, 0.0263], ["O", 0.6896, 0.2162, 0.8606], ["Si", 0.3012, 0.898, 0.1164], ["N", 0.3857, 0.9626, 0.5874], ["O", 0.5272, 0.5908, 0.2075], ["N", 0.7565, 0.2517, 0.4001], ["Si", 0.6048, 0.9911, 0.3991], ["N", 0.0733, 0.8456, 0.2481], ["Si", 0.1407, 0.2839, 0.0156], ["O", 0.2058, 0.4735, 0.2587], ["Si", 0.859, 0.0226, 0.3783], ["O", 0.6096, 0.9828, 0.6463], ["Mg", 0.3991, 0.6985, 0.8961], ["O", 0.9005, 0.216, 0.7908], ["Si", 0.0199, 0.2808, 0.7813], ["Si", 0.9366, 0.3543, 0.1776], ["O", 0.1288, 0.0663, 0.2306], ["Si", 0.2957, 0.4644, 0.5909], ["Mg", 0.1655, 0.033, 0.9056], ["Si", 0.9267, 0.9054, 0.7826], ["Si", 0.2169, 0.2139, 0.6359], ["O", 0.0249, 0.0008, 0.7699], ["O", 0.6824, 0.758, 0.9432], ["Si", 0.4825, 0.4812, 0.7711], ["Si", 0.6756, 0.3038, 0.1389], ["N", 0.3014, 0.8068, 0.2245], ["Si", 0.1834, 0.5429, 0.3766], ["Si", 0.512, 0.4669, 0.2659], ["O", 0.4082, 0.4076, 0.2063], ["O", 0.8068, 0.4821, 0.3457], ["O", 0.6092, 0.0003, 0.2628], ["O", 0.5495, 0.9385, 0.9432], ["N", 0.5788, 0.7842, 0.1347], ["O", 0.9184, 0.6718, 0.3055], ["O", 0.4632, 0.2239, 0.9035], ["Si", 0.7027, 0.8849, 0.6567], ["Si", 0.9148, 0.6548, 0.7228], ["N", 0.2489, 0.3761, 0.0486], ["O", 0.2142, 0.9095, 0.4177], ["O", 0.4928, 0.4964, 0.398], ["N", 0.6654, 0.4252, 0.5101], ["Si", 0.5815, 0.2912, 0.9028], ["Si", 0.247, 0.9569, 0.5437], ["N", 0.2078, 0.8562, 0.6395], ["O", 0.7376, 0.8106, 0.5413], ["O", 0.7809, 0.3851, 0.7227], ["N", 0.9454, 0.1152, 0.4514], ["N", 0.3372, 0.0365, 0.8769], ["N", 0.6306, 0.7847, 0.7267], ["O", 0.2612, 0.3263, 0.5745], ["Si", 0.6914, 0.1536, 0.4961], ["Si", 0.869, 0.908, 0.0464], ["O", 0.1713, 0.9309, 0.0586], ["O", 0.1695, 0.5072, 0.9027], ["O", 0.2619, 0.246, 0.2334], ["O", 0.0981, 0.2516, 0.8894], ["O", 0.8881, 0.8886, 0.3586], ["N", 0.7339, 0.2152, 0.6196], ["Si", 0.5269, 0.7004, 0.6751], ["N", 0.7368, 0.0233, 0.4523], ["Si", 0.9387, 0.8009, 0.2654], ["Si", 0.708, 0.0476, 0.1783], ["Si", 0.2777, 0.3773, 0.1911], ["O", 0.9559, 0.7927, 0.7087], ["Si", 0.1979, 0.8094, 0.3195], ["O", 0.1911, 0.158, 0.044], ["N", 0.7995, 0.6279, 0.7907], ["Mg", 0.1207, 0.7084, 0.6408], ["O", 0.031, 0.3095, 0.091], ["O", 0.6705, 0.6978, 0.3432], ["N", 0.9514, 0.6033, 0.592], ["O", 0.6586, 0.169, 0.1391], ["N", 0.3682, 0.834, 0.0102], ["N", 0.4451, 0.4716, 0.6267], ["O", 0.2804, 0.2087, 0.7558], ["Si", 0.7099, 0.3861, 0.3736], ["O", 0.1756, 0.6805, 0.3721], ["Si", 0.7705, 0.2491, 0.7565], ["Si", 0.3499, 0.8393, 0.6655], ["Si", 0.4154, 0.9247, 0.9113], ["Si", 0.969, 0.4908, 0.5187], ["O", 0.0229, 0.4137, 0.7644], ["N", 0.9047, 0.362, 0.5232], ["O", 0.8256, 0.0665, 0.2491], ["Si", 0.2382, 0.1256, 0.1721], ["Si", 0.1153, 0.517, 0.7778], ["O", 0.8102, 0.9467, 0.7176], ["Si", 0.6411, 0.7561, 0.4616], ["O", 0.5905, 0.6428, 0.5441], ["O", 0.0805, 0.2236, 0.6698], ["Si", 0.3925, 0.1481, 0.8117], ["O", 0.4001, 0.8391, 0.7996], ["O", 0.1977, 0.0921, 0.5648], ["O", 0.0393, 0.6302, 0.7887], ["Si", 0.769, 0.3571, 0.5883], ["Si", 0.6304, 0.8581, 0.0244], ["O", 0.4757, 0.1415, 0.7012], ["Si", 0.079, 0.9591, 0.1598], ["O", 0.5591, 0.8637, 0.4323], ["N", 0.2048, 0.5363, 0.6714], ["Si", 0.2913, 0.4842, 0.9596], ["O", 0.9691, 0.9957, 0.0868], ["O", 0.2841, 0.5098, 0.4615], ["Si", 0.5446, 0.5036, 0.5235], ["O", 0.3727, 0.4554, 0.8504], ["Si", 0.8528, 0.5671, 0.2465], ["O", 0.9, 0.8792, 0.9158], ["O", 0.8833, 0.8051, 0.1382], ["O", 0.9599, 0.2986, 0.3006], ["Si", 0.4983, 0.0495, 0.6016], ["N", 0.625, 0.3794, 0.256], ["N", 0.54, 0.6136, 0.7965], ["Si", 0.9048, 0.2496, 0.4175], ["Mg", 0.4139, 0.7079, 0.136], ["O", 0.351, 0.5926, 0.0164], ["O", 0.8109, 0.3246, 0.1323], ["O", 0.5738, 0.3879, 0.807], ["Si", 0.6818, 0.6891, 0.8238], ["O", 0.7481, 0.6079, 0.1679], ["N", 0.4027, 0.7193, 0.6201], ["N", 0.5482, 0.1077, 0.476], ["N", 0.7346, 0.9559, 0.0675], ["O", 0.0641, 0.4911, 0.4226], ["Si", 0.6373, 0.6816, 0.2073]]}, "structure_after_r2scan": {"lattice_angstrom": [[11.982, -0.295, -0.109], [-0.295, 11.762, -0.266], [-0.109, -0.266, 11.721]], "sites_fractional": [["O", 0.336, 0.039, 0.1519], ["O", 0.9428, 0.489, 0.1812], ["Mg", 0.0133, 0.0757, 0.6084], ["O", 0.6165, 0.3489, 0.0284], ["O", 0.6873, 0.2215, 0.8579], ["Si", 0.3001, 0.9, 0.1164], ["N", 0.3849, 0.9587, 0.5905], ["O", 0.53, 0.5866, 0.2119], ["N", 0.753, 0.252, 0.3996], ["Si", 0.6012, 0.9837, 0.3949], ["N", 0.0734, 0.8392, 0.2456], ["Si", 0.1354, 0.2802, 0.0171], ["O", 0.213, 0.4781, 0.2546], ["Si", 0.855, 0.0256, 0.3779], ["O", 0.6095, 0.9876, 0.6509], ["Mg", 0.4041, 0.6955, 0.9005], ["O", 0.8968, 0.2181, 0.7853], ["Si", 0.0175, 0.2842, 0.7802], ["Si", 0.9366, 0.3504, 0.181], ["O", 0.1372, 0.0633, 0.234], ["Si", 0.294, 0.4642, 0.5922], ["Mg", 0.1706, 0.0242, 0.8989], ["Si", 0.9264, 0.9123, 0.786], ["Si", 0.2155, 0.2121, 0.6424], ["O", 0.029, 0.0073, 0.7757], ["O", 0.6916, 0.7568, 0.9413], ["Si", 0.4816, 0.4805, 0.7708], ["Si", 0.6766, 0.2995, 0.1393], ["N", 0.3, 0.8136, 0.2261], ["Si", 0.1866, 0.5428, 0.3763], ["Si", 0.5157, 0.4613, 0.2635], ["O", 0.4117, 0.4027, 0.1953], ["O", 0.8084, 0.4833, 0.3496], ["O", 0.6061, 0.9934, 0.2578], ["O", 0.5516, 0.9294, 0.9445], ["N", 0.5837, 0.7743, 0.1294], ["O", 0.9157, 0.6748, 0.3071], ["O", 0.4645, 0.2273, 0.9069], ["Si", 0.7014, 0.8927, 0.6599], ["Si", 0.917, 0.6613, 0.7185], ["N", 0.2447, 0.3779, 0.0431], ["O", 0.2087, 0.909, 0.422], ["O", 0.4912, 0.484, 0.3974], ["N", 0.6661, 0.4278, 0.514], ["Si", 0.5833, 0.2959, 0.9018], ["Si", 0.2459, 0.9526, 0.5511], ["N", 0.2097, 0.8495, 0.6428], ["O", 0.7351, 0.8186, 0.5421], ["O", 0.7834, 0.3907, 0.7307], ["N", 0.9399, 0.1225, 0.4561], ["N", 0.3429, 0.0315, 0.8764], ["N", 0.6316, 0.7897, 0.7276], ["O", 0.2614, 0.3224, 0.5797], ["Si", 0.6885, 0.1536, 0.4924], ["Si", 0.8674, 0.9073, 0.0499], ["O", 0.1705, 0.9248, 0.057], ["O", 0.1763, 0.5253, 0.9033], ["O", 0.2582, 0.2525, 0.2304], ["O", 0.0921, 0.2552, 0.8886], ["O", 0.891, 0.8948, 0.3559], ["N", 0.7295, 0.221, 0.6178], ["Si", 0.5248, 0.7021, 0.6734], ["N", 0.7329, 0.0226, 0.4489], ["Si", 0.9372, 0.8018, 0.2636], ["Si", 0.7048, 0.0474, 0.1778], ["Si", 0.28, 0.381, 0.1859], ["O", 0.954, 0.8, 0.7095], ["Si", 0.1967, 0.8085, 0.3187], ["O", 0.1843, 0.1541, 0.04], ["N", 0.7974, 0.6318, 0.7754], ["Mg", 0.1209, 0.6999, 0.6323], ["O", 0.0312, 0.3041, 0.0975], ["O", 0.6782, 0.6999, 0.3409], ["N", 0.9581, 0.6123, 0.5856], ["O", 0.6518, 0.1638, 0.1374], ["N", 0.3682, 0.8348, 0.0126], ["N", 0.444, 0.4693, 0.6254], ["O", 0.2792, 0.2035, 0.7633], ["Si", 0.7098, 0.3856, 0.3764], ["O", 0.1801, 0.6803, 0.3731], ["Si", 0.7693, 0.2532, 0.7562], ["Si", 0.35, 0.8329, 0.6637], ["Si", 0.4172, 0.922, 0.9131], ["Si", 0.9718, 0.4952, 0.5137], ["O", 0.0217, 0.418, 0.7694], ["N", 0.9023, 0.3682, 0.5274], ["O", 0.821, 0.071, 0.251], ["Si", 0.238, 0.1275, 0.1686], ["Si", 0.115, 0.5253, 0.7795], ["O", 0.8131, 0.9556, 0.721], ["Si", 0.6404, 0.7549, 0.4599], ["O", 0.5893, 0.6428, 0.5408], ["O", 0.0809, 0.2259, 0.6704], ["Si", 0.3928, 0.146, 0.8127], ["O", 0.3984, 0.8306, 0.7999], ["O", 0.1944, 0.0853, 0.5728], ["O", 0.04, 0.6369, 0.7869], ["Si", 0.7687, 0.3644, 0.5933], ["Si", 0.6332, 0.8525, 0.0225], ["O", 0.4741, 0.1449, 0.7012], ["Si", 0.0825, 0.953, 0.1609], ["O", 0.5562, 0.855, 0.4277], ["N", 0.2015, 0.5364, 0.6698], ["Si", 0.2918, 0.4862, 0.9583], ["O", 0.9712, 0.9929, 0.098], ["O", 0.2828, 0.5065, 0.4625], ["Si", 0.5443, 0.4992, 0.5239], ["O", 0.3699, 0.4559, 0.8464], ["Si", 0.8511, 0.5639, 0.2466], ["O", 0.8991, 0.8828, 0.9171], ["O", 0.8769, 0.8021, 0.1366], ["O", 0.9576, 0.3, 0.3053], ["Si", 0.4995, 0.048, 0.6024], ["N", 0.6259, 0.3764, 0.2564], ["N", 0.5409, 0.6166, 0.7933], ["Si", 0.9001, 0.2534, 0.4206], ["Mg", 0.416, 0.7144, 0.1428], ["O", 0.3611, 0.5914, 0.0225], ["O", 0.8114, 0.3153, 0.1341], ["O", 0.5717, 0.3928, 0.8099], ["Si", 0.6847, 0.6911, 0.8164], ["O", 0.7471, 0.5977, 0.1662], ["N", 0.4047, 0.7168, 0.6111], ["N", 0.5469, 0.0996, 0.4744], ["N", 0.7368, 0.9552, 0.0673], ["O", 0.0662, 0.4905, 0.4188], ["Si", 0.6417, 0.6756, 0.2032]]}, "run_times": ["r²SCAN and HSE06 on the channel's crystal in our DFT code (4 atoms): 11 s on 16 vCPUs (Intel Xeon).", "melt, quench and vibrations of the glass with PET-MAD, 6 runs (127 atoms): 2,541 to 2,855 s each on 4 vCPUs (AMD EPYC).", "r²SCAN relaxation of the glass in our DFT code, 6 runs (127 atoms): 111 to 355 s each on 16 vCPUs (AMD EPYC, Intel Xeon).", "levels of the glass in our DFT code, once with HSE06 and twice with dielectric-dependent PBE0, 6 runs (127 atoms): 191 to 591 s each on 16 vCPUs (AMD EPYC, Intel Xeon).", "melt and quench of the insulator on the channel with PET-MAD, 10 runs (306 atoms): 880 to 1,679 s each on 16 vCPUs (AMD EPYC, Intel Xeon).", "r²SCAN relaxation of the stack in our DFT code, 10 runs (396 atoms): 346 to 1,397 s each on 16 vCPUs (AMD EPYC, Intel Xeon)."]}